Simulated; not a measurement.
{"formula": "SrIn2O4", "space_group": "Pnma", "property": "an insulator's quasiparticle gap, with spin–orbit coupling", "method": {"name": "G₀W₀ with spin–orbit coupling, starting from the crystal as relaxed in r²SCAN", "program": "dft", "run_in": "G₀W₀ with spin–orbit coupling", "as_run": ["G₀W₀ from r²SCAN, by the DFT code, on the structure that r²SCAN relaxed in the DFT code, with the screening's full dependence on frequency and without phonons. Each band edge is then moved as spin–orbit coupling moves it in r²SCAN."], "by_quantity": ["band gap, least direct gap: G₀W₀ from r²SCAN, plus r²SCAN's shift by spin–orbit coupling"], "in_general": "One step of many-body perturbation theory corrects the band edges, usually r²SCAN's. With elements beyond Ni, each then moves as spin–orbit coupling moves it in r²SCAN. Excitons and phonons are left out. On 23 heavy-atom crystals it missed measured gaps by 0.2 eV on average and 0.9 at worst, mostly too wide. Beyond those, CsF's was 0.8 too narrow. Copper's filled d levels make gaps about 1 eV too narrow, probably partly because our basis is incomplete. The DFT code calculates the quasiparticle levels, and r²SCAN's with and without the coupling. Our own scripts extrapolate the first in plane waves and k-points, interpolate them onto the crystal's denser bands, and add the coupling's effect.", "caveats": ["No parameter was fitted to measurement, but r²SCAN is G₀W₀'s usual start here because it came nearest to measured gaps in tests, which may have included this crystal."]}, "notes": ["G₀W₀ from r²SCAN, by the DFT code, on the structure that r²SCAN relaxed in the DFT code, with the screening's full dependence on frequency and without phonons. Each band edge is then moved as spin–orbit coupling moves it in r²SCAN."], "values": {"band_gap_by_G₀W₀_plus_r²SCAN's_shift_by_spin–orbit_coupling_in_eV": 3.86, "least_direct_gap_by_G₀W₀_plus_r²SCAN's_shift_by_spin–orbit_coupling_in_eV": 3.91, "excess_of_the_least_direct_gap_over_the_band_gap_by_G₀W₀_plus_r²SCAN's_shift_by_spin–orbit_coupling_in_eV": 0.05}, "structure": {"cell": {"a": 9.85, "b": 3.276, "c": 11.531}, "sites": [["Sr", "4c", 0.2442, 0.25, 0.1526], ["In", "4c", 0.0695, 0.25, 0.3887], ["In", "4c", 0.0812, 0.25, 0.8939], ["O", "4c", 0.0805, 0.25, 0.5745], ["O", "4c", 0.2933, 0.25, 0.8334], ["O", "4c", 0.3792, 0.25, 0.5211], ["O", "4c", 0.4773, 0.25, 0.2828]], "relaxed_in": "r²SCAN", "starting_structure": "a measured one from the Crystallography Open Database"}, "notes_on_the_results": {"notes": ["Band gap in G₀W₀, with spin–orbit coupling: 3.86 eV, indirect, from a point near k = (0, 0.19, 0.42) to Γ. The least direct gap is 3.91 eV, at Γ. Other k-points, in another valley or along a flat band, lie so near an edge in energy that whether the gap is direct is too close to tell. Taken at face value, the valence band is 0.04 eV lower at the zone-boundary point k = (0.5, 0.5, 0) than at a point near k = (0, 0.19, 0.42). Here k is in the reciprocal axes of the conventional cell. Without the coupling the band gap is 3.86 eV. The steps and the error that follow are of that gap.", "In r²SCAN, G₀W₀'s two edge states lie 2.59 eV apart. With bare exact exchange in place of r²SCAN's exchange and correlation they would lie 11.1 eV apart, so screening takes back 7.2 eV. The quasiparticles' weights Z are 0.77 at the top and 0.83 at the bottom.", "Convergence: 12 k-points, with the screening and the empty bands cut off at 100 eV, give an unconverged 3.47 eV. Extrapolating the mesh, from 6 and 12 points, changes that by +0.01 eV. Extrapolating the basis, by runs with harder PAW files and cutoffs of up to 260 eV on a coarser mesh, and by a remainder that is fitted to higher cutoffs in small cells, changes it by +0.38 eV. The numerical error is about ±0.07 eV, mostly from the basis."], "on_the_method": {"caveats": ["The numerical error is about ±0.07 eV, mostly from the basis."], "uncertainty_of_the_calculation": {"band gap": "0.07 eV"}}}, "run_times": {"this_calculation": ["G₀W₀@r²SCAN quasiparticle energies with their ground state, 3 runs (28 atoms): from 28 s (3 k-points, 965 bands, 100 eV screening cutoff) to 63 s (6 k-points, 965 bands, 100 eV screening cutoff) on 4 vCPUs (AMD EPYC), summing to 2.4 min.", "G₀W₀@r²SCAN quasiparticle energies with their ground state, 2 runs (28 atoms): 35 s (3 k-points, 1,943 bands, 165 eV screening cutoff) and 49 s (12 k-points, 965 bands, 100 eV screening cutoff) on 16 vCPUs (AMD EPYC).", "G₀W₀@r²SCAN quasiparticle energies with their ground state (28 atoms, 3 k-points, 3,694 bands, 260 eV screening cutoff): 1.8 min on 60 vCPUs (Intel Xeon).", "r²SCAN single point with band energies, 2 runs (28 atoms, 24 k-points): 15 s (bands at 2 k-points) and 18 s (bands at 5 k-points) on 4 vCPUs (AMD EPYC).", "r²SCAN+SOC single point with band energies (28 atoms, 24 k-points, with a search for the band edges over many further k-points): 46 s on 16 vCPUs (AMD EPYC).", "Together these used 2.5 vCPU-hours."]}}